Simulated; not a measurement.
{"formula": "Sr8Ag2Au", "space_group": "C2/m", "property": "plasma frequency and Fermi velocity", "method": {"name": "r²SCAN", "program": "The DFT code and BoltzTraP2 26.3.1", "known_error": "In our tests on 28 metals, its plasma frequencies missed the measured ones by 13% in the median and were mostly too high, most of all in the magnets Fe and FeSn, at 1.7 and 2.6 times the measured."}, "notes": ["BoltzTraP2 interpolated the bands from 2480 irreducible k-points. The sums over the Fermi surface are at 300 K, without spin–orbit coupling. The plasma frequency is Drude's, unscreened. All electrons are taken to have one mean free path λ, which isn't calculated. Correlations that make electrons heavier are left out."], "values": {"plasma_frequency_eV": 2.42, "rms_fermi_velocity_1e5_m_per_s": 3.39, "resistivity_times_mean_free_path_1e-16_ohm_m2": 30.4, "lowest_plasma_frequency_eV": 2.03, "highest_plasma_frequency_eV": 2.81, "resistivity_times_mean_free_path_along_best_axis_1e-16_ohm_m2": 23.3, "resistivity_times_mean_free_path_along_worst_axis_1e-16_ohm_m2": 41.6}, "structure": {"cell": {"a": 13.777, "b": 9.902, "c": 7.569, "beta": 107.9}, "sites": [["Sr", "4i", 0.1327, 0, 0.7417], ["Sr", "4i", 0.4205, 0, 0.2239], ["Sr", "8j", 0.1471, 0.2073, 0.2472], ["Ag", "4i", 0.3162, 0, 0.5538], ["Au", "2a", 0, 0, 0]], "relaxed_in": "r²SCAN", "starting_structure": "a calculated one from the Alexandria database"}, "ground_state": {"method": "r²SCAN", "program": "dft", "energy_above_hull_meV_per_atom": 37, "magnetic_order": "none"}, "notes_on_the_results": {"notes": ["The plasma frequency is 2.81 eV along c, 2.36 normal to the bc plane and 2.03 along b, with a root mean square of 2.42. On their own k-mesh, these sums have 0.87 states per eV and atom at the Fermi level.", "The resistivity times λ is 23.3 × 10⁻¹⁶ Ω m² at 5° from c, 31.5 at 5° from the normal to the bc plane and 41.6 along b, with a harmonic mean of 30.4."]}, "run_times": {"this_property": ["r²SCAN single point with band energies, 10 runs (11 atoms, 105 k-points): from 15 s (bands at 46 k-points) to 82 s (bands at 1,240 k-points) on 16 vCPUs (AMD EPYC), summing to 7.6 min.", "BoltzTraP2, band interpolation and Boltzmann transport, 5 runs (11 atoms, 7 bands): from 3 s (46 irreducible k-points) to 33 s (2,480 irreducible k-points) on 4 vCPUs (AMD EPYC), summing to 46 s.", "Together these used 2.1 vCPU-hours."]}}